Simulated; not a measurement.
{"formula": "Sr3Ag4Sn4", "space_group": "Immm", "property": "Mössbauer parameters", "of": {"nucleus": "119Sn"}, "method": {"name": "r²SCAN", "program": "dft", "known_error": "In our tests its isomer shifts missed 27 measured ones by 0.12 mm/s on average, and its splittings were typically a quarter off, and too large for tin(II)."}, "notes": ["The parameters are for atoms at rest. Velocities are for the γ ray of 23.87 keV. The splitting has the sign of eQVzz, for the excited level's tabulated quadrupole moment Q of −132 mb (Stone, IAEA, INDC(NDS)-0833, 2021). A site's number counts its element's sites in the structure's order.", "The isomer shift is against CaSnO₃ or SnO₂, from the density at the nucleus by a straight line that is fitted to the measured shifts of 27 sites. How well it ranks similar crystals hasn't been tested.", "Spin–orbit coupling is left out, which can move the gradients at and beside Sn. In our tests it moved some heavy elements' by next to nothing, and Bi's in Bi₂Se₃ by over half.", "Where the asymmetry is near 1, the signs and Vzz's axis say little."], "values": {"sites": {"Sn1": {"isomer_shift_mm_per_s": 1.95, "quadrupole_splitting_mm_per_s": -0.64, "Vzz_1e21_V_per_m2": 6.78, "asymmetry": 0.94, "Vzz_axis": "along c (towards a neighbouring Sn)"}, "Sn2": {"isomer_shift_mm_per_s": 1.91, "quadrupole_splitting_mm_per_s": -0.11}}, "mean_isomer_shift_mm_per_s": 1.93}, "structure": {"cell": {"a": 4.624, "b": 4.773, "c": 27.667}, "sites": [["Sr", "2a", 0, 0, 0], ["Sr", "4j", 0.5, 0, 0.3485], ["Ag", "4i", 0, 0, 0.2514], ["Ag", "4j", 0.5, 0, 0.097], ["Sn", "4i", 0, 0, 0.4492], ["Sn", "4j", 0.5, 0, 0.1952]], "relaxed_in": "r²SCAN", "starting_structure": "a guess, made by putting other elements into a known structure and scaling its cell"}, "ground_state": {"method": "r²SCAN", "program": "dft", "energy_above_hull_meV_per_atom": 30, "magnetic_order": "none"}, "notes_on_the_results": {"notes": ["At Sn2, a coarser mesh of k-points changes the quadrupole splitting by 0.03 mm/s.", "So its gradient, in 10²¹ V/m², isn't given as a value: Vzz = +1.27 along c (towards a neighbouring Ag) and η = 0.09.", "By Löwdin's projections, Sn1's valence shell holds 1.40 s and 3.14 p electrons, of which the p orbital along the axis of Vzz holds 0.91 electrons, and the two across it 1.11 each on average; Sn2's valence shell holds 1.47 s and 3.28 p electrons, of which the p orbital along the axis of Vzz holds 1.07 electrons, and the two across it 1.11 each on average. These counts move charge from anions to cations, so they compare only between sites with like neighbours, and to about 0.03 electron. In our tests such counts followed large changes of a gradient, but not always those of about 10%. In a few test crystals an s electron was worth about +3.6 mm/s of shift, and a p electron −0.4."]}, "run_times": {"this_property": ["r²SCAN single point with electric field gradients (11 atoms, 675 k-points): 28 s on 16 vCPUs (Intel Xeon).", "r²SCAN single point with electric field gradients (11 atoms, 288 k-points): 41 s on 4 vCPUs (Intel Xeon).", "r²SCAN single point (11 atoms, 288 k-points): 56 s on 4 vCPUs (Intel Xeon).", "Together these used 14 vCPU-minutes."]}}